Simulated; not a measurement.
{"formula": "Rb2LiVCl6", "space_group": "C2/m", "property": "lattice thermal conductivity", "of": {"temperature_K": 300}, "method": {"name": "the phonons' Boltzmann equation with three-phonon, four-phonon and isotope scattering but none by spins, and wave-like tunnelling between branches, on forces from r²SCAN+U", "program": "The DFT code, phono3py 4.13 and FourPhonon 1.3, with our own scripts for the force constants", "known_error": "In our tests near 300 K, some in PBEsol, crystals that were too anharmonic for this method or had imaginary modes came out at 0.3 to 4 times the measured value."}, "notes": ["The crystal is taken as perfectly ordered, and any mixing of its elements on one kind of site, as in a solid solution, would usually lower the conductivity, and greatly if their masses differ widely.", "The forces are those of the ferromagnetic state that was calculated, at 0 K. Heat that the spins carry is left out, and so is their scattering of phonons. That scattering would lower the lattice's part, above all where the spins are disordered. In our test at 300 K, MnF₂, MnO and MnTe, and NiO and Fe₂O₃ with a U, came out at 0.7 to 1.4 times their measured conductivities, but Cr₂O₃ at 3.4 times.", "An element's sites are numbered in the order in which the structure lists them.", "Wavevectors q are in the reciprocal axes of the conventional cell.", "The remaining notes are on the crystal's structure and ground state.", "In our tests on five chlorides and bromides, the gap in r²SCAN with a U was up to 1.5 eV too narrow.", "r²SCAN+U can choose the wrong magnetic order, or give one to a crystal that really has none.", "With a U, an order of the d orbitals can distort a crystal far more than it really does."], "caution": "Some of these results are doubtful; see the notes after them.", "structure": {"cell": {"a": 12.209, "b": 7.045, "c": 12.38, "beta": 109.17}, "sites": [["Rb", "4i", 0.1258, 0, 0.3775], ["Rb", "4i", 0.2916, 0, 0.8728], ["Li", "4i", 0.4132, 0, 0.2381], ["V", "2a", 0, 0, 0], ["V", "2d", 0, 0.5, 0.5], ["Cl", "4i", 0.1986, 0, 0.1208], ["Cl", "4i", 0.382, 0, 0.6219], ["Cl", "8j", 0.042, 0.2407, 0.8826], ["Cl", "8j", 0.1189, 0.2621, 0.6203]], "relaxed_in": "r²SCAN+U (U = 1 eV on V)", "starting_structure": "a calculated one from the Materials Cloud three-dimensional crystals database, as copied in the data set Massive Atomic Diversity"}, "values": {"conductivity_W_per_m_K": null}, "ground_state": {"method": "r²SCAN+U", "program": "dft", "energy_above_hull_meV_per_atom": 0, "magnetic_order": "ferromagnetic", "kind_of_order_is_decided_in_this_method": false}, "notes_on_the_results": {"notes": ["Those differ slightly, which adds to the error of any difference between the runs, and can by itself fail a check.", "The conductivity isn't settled, since at 300 K the calculated widths of its phonons are on average 12.5% of their frequencies, and we trust this perturbation theory only up to 8%. Without four-phonon scattering, whose calculated rates are unsure once they are so high, the mean width would be 8.0%. The fitted force constants give no imaginary phonon.", "The solution itself came to 0.48 W/(m K), as a mean over directions. That and the figures below may be far off, and count as no values. In our tests, crystals that were too anharmonic mostly came out at 0.4 to 0.9 times their measured conductivities, but CuI at 4 times. The force constants were fitted to the forces in 70 randomly displaced supercells, with Born charges found by perturbation theory with PBEsol+U, on the crystal as relaxed in that, with a U of 2.4 eV on V.", "By direction, the solution came to 0.46 W/(m K) along a, 0.47 along b and 0.50 along c.", "The heat capacity is 1.56 MJ/(m³ K). In displacements as large as classical thermal motion's, the cubic forces are 23% of the harmonic ones. The strongest bonds set that figure, which says little of a loosely held atom. Over all the modes, most of which carry little heat, the phonons' widths are on average 12.5% of their frequencies, and would be 8.0% without four-phonon scattering. Four-phonon collisions make 27% of the scattering of those that carry the heat.", "Half of the heat is carried by phonons below 33 cm⁻¹, and nine tenths below 183, in a spectrum that reaches 359. Half is carried by free paths of over 3.6 nm, in modes that hold 1.0% of the heat capacity. Half is carried by phonons that are faster than 1.7 km/s, and half by those that live longer than 2.1 ps. These medians follow whichever modes still carry the heat, so more scattering can raise them.", "By frequency, in steps of 50 cm⁻¹ from zero, the shares of the heat are 71, 14, 1, 5, 3 and 2%, with 4% above 300. By branch, counted from the lowest at each wavevector, the first 6 carry 19, 24, 16, 3, 4 and 2%, and the other 54 together 31%.", "These are the 8 modes with the largest shares of the heat on this mesh of 350 wavevectors, each with its number of equivalent wavevectors, its frequency, speed and lifetime, and their joint share: branch 3 at q = (0, 0, 1/5), ×2, 22 cm⁻¹, 3.6 km/s, 7.6 ps, 3.7%; branch 3 at q = (0, 1/7, 0), ×2, 25 cm⁻¹, 3.5 km/s, 5.5 ps, 3.2%; branch 3 at q = (1/5, 0, 0), ×2, 21 cm⁻¹, 3.5 km/s, 5.9 ps, 2.7%; branch 2 at q = (0, 1/7, 1/5), ×4, 19 cm⁻¹, 2.2 km/s, 5.8 ps, 2.0%; branch 2 at q = (0, 1/7, 0), ×2, 15 cm⁻¹, 2.1 km/s, 8.6 ps, 1.9%; branch 2 at q = (1/5, 1/7, 0), ×4, 19 cm⁻¹, 2.0 km/s, 6.0 ps, 1.7%; branch 3 at q = (1/5, 1/7, 0), ×4, 31 cm⁻¹, 3.2 km/s, 2.1 ps, 1.6%; branch 2 at q = (1/5, 0, 0), ×2, 12 cm⁻¹, 2.0 km/s, 9.9 ps, 1.5%. The modes nearest Γ also stand for the longer waves that the mesh misses, so their shares, and those of the lowest frequencies, depend on the mesh. The four-phonon rates are sampled at random, so the lifetime and share of a mode that is scattered mostly that way can be far off.", "It would be 23% higher without four-phonon scattering, the same with one isotope of each element, and the same by relaxation times, which treat every collision as resisting the flow. Tunnelling between modes gives 56% of it, or 0.27 W/(m K), which is left out of the shares of the heat above. Our own correction for the longest sound waves, which phono3py's mesh samples poorly, gives 6% of the conductivity. In grains of 100 nm, whose walls scatter every phonon, it is 0.47 W/(m K), or 98% as much. That includes 0.27 W/(m K) of tunnelling, which was calculated again with the walls' scattering added to the modes' widths. Of the heat in those grains, tunnelling aside, half is carried below 35 cm⁻¹ and nine tenths below 187, and the lowest three branches carry 57%. With tunnelling, the conductivity within such a grain is 0.44 W/(m K) along a, 0.46 along b and 0.49 along c. Tunnelling isn't calculated again for the mean values without four-phonon scattering and with one isotope of each element, but is held at 0.27 W/(m K).", "By the fitted force constants, the lowest optical mode at Γ is 29 cm⁻¹, with 85% of its kinetic energy on Cl (41% on Cl3 and 39% on Cl1) and 15% on Rb (12% on Rb2); and the lowest mode of the waves that double the cell, at q = (0, 0, 1/2), is 21 cm⁻¹, moving the atoms mostly along b, with 48% of its kinetic energy on Cl (28% on Cl3 and 14% on Cl1) and 41% on Rb (37% on Rb2). Under 40 cm⁻¹ the fit can be off by tens of cm⁻¹, and can hide a weak instability. A mode can be low because its atoms are heavy, so these shares needn't show which atom is held most loosely.", "At 300 K its phonons are strongly damped. Heat then also shifts their frequencies, which is left out, and can change the value by a third or more.", "A separate calculation of its harmonic spectrum, by frozen waves, found no imaginary mode at its own wavevectors.", "The remaining notes are on the crystal's structure and ground state.", "The crystal's structure is within 0.1 Å of space group R-3m.", "The crystal's relaxation began in space group R-3m with 20 atoms in the primitive cell, and didn't keep that symmetry.", "The magnetic order is undecided, since the lowest states are too close to rank with confidence. The spins lie 7.0 Å or more apart and hardly couple, so they would be paramagnetic at all but the lowest temperatures.", "The gap depends on the order: in r²SCAN+U and on the same k-points, another state, with opposed spins and no net moment, has a gap that is 0.10 eV wider."]}, "run_times": {"this_property": ["Drawing of randomly displaced supercells: 2 s on 4 vCPUs (AMD EPYC).", "r²SCAN+U single point, 71 runs (spin-polarised): from 48 s (60 atoms, 6 k-points) to 13 min (100 atoms, 2×2×2 k-mesh) on 16 vCPUs, summing to 4.4 h.", "r²SCAN+U single point, with its SCF unconverged, 3 runs (6 k-points, spin-polarised): from 14 min (80 atoms) to 29 min (100 atoms) on 16 vCPUs (AMD EPYC), summing to 62 min.", "r²SCAN+U single point, 3 runs (6 k-points, spin-polarised): from 13 min (80 atoms) to 28 min (100 atoms) on 32 vCPUs (AMD EPYC), summing to 59 min.", "PBEsol+U single point, 4 runs (20 atoms, spin-polarised): from 11 s (15 k-points, light settings) to 27 s (24 k-points) on 4 vCPUs (AMD EPYC), summing to 72 s.", "PBEsol+U search for the lowest filling of the orbitals, 2 runs (20 atoms, spin-polarised, light settings): 10 s (9 k-points) and 3.0 min (4 k-points) on 4 vCPUs (AMD EPYC).", "PBEsol+U relaxation, 2 runs (20 atoms, spin-polarised): 17 s (24 k-points, 6 steps) and 22 s (81 k-points, 2 steps) on 16 vCPUs (AMD EPYC).", "PBEsol+U single point with band energies, 2 runs (20 atoms, 81 k-points, spin-polarised): 18 s (bands at 10 k-points) and 26 s (bands at 55 k-points) on 16 vCPUs (AMD EPYC).", "PBEsol+U DFPT permittivity and Born charges with their ground state (20 atoms, 64 k-points, further k-points of its own for the field's response, spin-polarised): 4.4 min on 16 vCPUs (AMD EPYC).", "phono3py and FourPhonon, phonon Boltzmann transport with three-phonon scattering and randomly sampled four-phonon processes, after a fit of force constants to given forces (20 atoms, 350 three-phonon q-points): 7.5 min on 16 vCPUs (AMD EPYC).", "Together these used 122 vCPU-hours."]}}